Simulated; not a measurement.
{"formula": "Au2ZnGa", "space_group": "P4/mmm", "property": "electric field gradients and quadrupole couplings", "method": {"name": "r²SCAN", "program": "dft", "known_error": "These runs use's own PAW data, which differ from the ground state's."}, "notes": ["The gradients are for atoms at rest. Vzz is the tensor's principal value of largest size. A coupling is the size of eQVzz/h, for the isotope's tabulated quadrupole moment Q (Stone, IAEA, INDC(NDS)-0833, 2021).", "Spin–orbit coupling is left out, which can move the gradients at and beside Au. In our tests it moved some heavy elements' by next to nothing, and Bi's in Bi₂Se₃ by over half."], "caution": "Some of these results are doubtful; see the notes after them.", "structure": {"cell": {"a": 3.388, "c": 5.743}, "sites": [["Au", "2g", 0, 0, 0.2446], ["Zn", "1c", 0.5, 0.5, 0], ["Ga", "1d", 0.5, 0.5, 0.5]], "relaxed_in": "r²SCAN", "starting_structure": "a calculated one from the Alexandria database"}, "values": {"sites": {"Au": {"Vzz_1e21_V_per_m2": -16.4, "asymmetry": 0.0, "Vzz_axis": "along c (towards a neighbouring Au)", "isotope": "197Au", "quadrupole_coupling_size_MHz": 216, "highest_NQR_line_MHz": 108}, "Zn": {"Vzz_1e21_V_per_m2": -0.02}, "Ga": {"Vzz_1e21_V_per_m2": -3.11, "asymmetry": 0.0, "isotope": "69Ga", "quadrupole_coupling_size_MHz": 12.8, "highest_NQR_line_MHz": 6.42}}}, "ground_state": {"method": "r²SCAN", "program": "dft", "energy_above_hull_meV_per_atom": 109, "magnetic_order": "none"}, "notes_on_the_results": {"notes": ["By Löwdin's projections in the DFT code, Au's d orbitals hold 9.70 electrons, and dxy + dx²−y² − (dxz + dyz)/2 − dz² is 0.00, with z along the axis of Vzz. These counts move charge from anions to cations, so they compare only between sites with like neighbours, and to about 0.03 electron. A positive imbalance makes Vzz more positive, but uneven p orbitals, which aren't counted, often outweigh it.", "The gradient at Au is less sure than the known error says. Those of linear gold(I) were 11 to 38% too small, and those of square-planar gold(III) up to 1.9 mm/s off, most of all where the measured one is near zero.", "At Zn and Ga, a coarser mesh of k-points may change the gradient by up to a quarter, or by 0.04 × 10²¹ V/m² where it is small.", "At Zn the asymmetry comes out as 0.00, and 67Zn's coupling and highest NQR line as 0.06 and 0.018 MHz. Only Vzz is given as a value, and it shows only that the gradient is near zero, since in a metal so small a one may be mostly the k-mesh's noise.", "The remaining notes are on the crystal's structure and ground state.", "The crystal's relaxation moved far from the starting structure.", "Another structure of this formula, one built by analogy with a form of MgAu₂Ga, in space group P6_3/mmc, lies 22 meV per atom below the crystal."]}, "run_times": {"this_property": ["r²SCAN single point with electric field gradients (4 atoms, 14,812 k-points): 43 s on 4 vCPUs (Intel Xeon).", "r²SCAN single point with electric field gradients on a coarser k-mesh as a check (4 atoms, 5,780 k-points): 40 s on 4 vCPUs (Intel Xeon).", "r²SCAN single point (4 atoms, 3,136 k-points): 24 s on 4 vCPUs (Intel Xeon).", "Together these used 7.1 vCPU-minutes."]}}